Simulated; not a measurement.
{"formula": "Na2Mg(CO3)2", "space_group": "R-3", "property": "the elastic constants, and the bulk, shear and Young's moduli", "method": {"name": "small strains, starting from the crystal as relaxed in vdW-DF2", "program": "VASP 6.6.1", "run_in": "vdW-DF2", "as_run": ["VASP strained the relaxed crystal, in vdW-DF2."], "by_quantity": ["bulk modulus: vdW-DF2, Hill's mean"], "in_general": "The cell is strained slightly along each independent direction, its atoms are relaxed, and the elastic constants are read from the stresses, in the ground state's own method and magnetic order. The moduli are Hill's means for a dense polycrystal at 0 K. They say how a perfect crystal gives at first, and nothing of when it yields or breaks. Our DFT code, VASP or ABINIT gives the forces and stresses, and our own scripts fit the constants to them. Outside our DFT code they also relax the atoms, and they correct VASP's stress for its cutoff."}, "notes": ["VASP strained the relaxed crystal, in vdW-DF2."], "caution": "Some of these results are doubtful; see the notes after them.", "structure": {"cell": {"a": 4.994, "c": 16.641}, "sites": [["Na", "6c", 0, 0, 0.1973], ["Mg", "3a", 0, 0, 0], ["C", "6c", 0, 0, 0.4093], ["O", "18f", 0.0443, 0.4473, 0.256]], "relaxed_in": "vdW-DF2", "starting_structure": "a measured one from the Crystallography Open Database"}, "values": {"bulk_modulus_in_GPa": 69, "shear_modulus_in_GPa": 37, "Young's_modulus_in_GPa": 95}, "notes_on_the_results": {"notes": ["Elastic constants in GPa (atoms relaxed under strains of about 1%, x along a and y in the plane of a and b): C₁₁ = 171, C₁₂ = 44.9, C₁₃ = 28.8, C₃₃ = 101, C₄₄ = 21.7, C₁₄ = −11.9, C₁₅ = 4.5.", "A polycrystal, by Hill's mean: bulk modulus 69.2 GPa, shear modulus 37.4 GPa, Young's modulus 95.1 GPa, Poisson's ratio 0.27. The crystal is so anisotropic that the mean is only a rough guide, since Reuss's and Voigt's bounds put the shear modulus between 30.9 and 43.9 GPa."]}, "run_times": {"this_calculation": ["The learned potential PET-OMat, finite-difference Hessian to precondition DFT's relaxation, 5 runs (11 atoms): 7 to 8 s each on 4 vCPUs (Intel Xeon), summing to 39 s.", "VASP, vdW-DF2 relaxation in a fixed cell for the elastic constants, 5 runs (11 atoms, 196 k-points): from 81 s (2 steps) to 7.0 min (5 steps) on 16 vCPUs, summing to 21 min.", "Together these used 5.7 vCPU-hours."]}}